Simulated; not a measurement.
{"formula": "RaCe2CoS5", "space_group": "I4/mcm", "property": "Bader charges", "method": {"name": "r²SCAN, with Bader's analysis of the density", "program": "our DFT code", "known_error": "In our tests on over 100 crystals, our DFT code's and VASP's mean charges of an element differed by 0.01 e in the median, and by about 0.3 e at most, in perchlorates, where our DFT code's match a calculation with all the electrons."}, "notes": ["Sites are numbered by element in the order of the structure's list, and are given only where an element's atoms differ by 0.05 e or more.", "A Bader charge is not an oxidation state: in a salt it's usually smaller, and in an alloy it also counts how the atoms share the space.", "Our own script averages the atoms' charges, and gives any maximum of the density on a bond between two like atoms of a non-metal or metalloid to those atoms.", "The values leave out spin–orbit coupling.", "The remaining notes are on the crystal's structure and ground state.", "Nearly all the compounds of Ra from which the hull is built are copies of like elements' compounds, so a missing competing phase is likelier than usual.", "r²SCAN leaves the 4f electron of trivalent Ce at the Fermi level, which can make an insulator a metal. A partly filled 4f shell has several states in r²SCAN, and a calculation can end in one that is up to 0.1 eV per atom above the lowest.", "Beside the open 4f shell of trivalent Ce, Eu or Yb, the gap in r²SCAN usually opens at the 4f levels, and was 4 to 8 times too narrow in our tests on five oxides.", "r²SCAN can choose the wrong magnetic order, or give one to a crystal that really has none."], "caution": "The crystal's structure or ground state is in some doubt; see the notes after the results.", "structure": {"cell": {"a": 7.945, "c": 13.654}, "sites": [["Ra", "4a", 0, 0, 0.25], ["Ce", "8h", 0.164, 0.664, 0], ["Co", "4b", 0, 0.5, 0.25], ["S", "4c", 0, 0, 0], ["S", "16l", 0.1449, 0.6449, 0.3654]], "relaxed_in": "r²SCAN", "starting_structure": "a guess, made by putting other elements into another crystal's structure, with its cell estimated from like compounds, by learned potentials and a fit to DFT's volumes"}, "values": {"mean_charges_e": {"Ra": 1.56, "Ce": 1.87, "Co": 0.88, "S": -1.24}, "charges_of_unlike_sites_e": {"S1": -1.28, "S2": -1.22}, "mean_basin_volumes_Å3": {"Ra": 29.1, "Ce": 19.6, "Co": 12.7, "S": 26.9}}, "ground_state": {"method": "r²SCAN", "program": "our DFT code", "energy_above_hull_meV_per_atom": 0, "magnetic_order": "antiferromagnetic"}, "notes_on_the_results": {"notes": ["The remaining notes are on the crystal's structure and ground state.", "In its magnetic order, a distortion shifts atoms by up to 0.03 Å, which is averaged out in the structure that is given.", "The ground state's band edges weren't searched for again with spin–orbit coupling, so its gap with that may be too wide."]}, "run_times": {"this_property": ["Our DFT code, r²SCAN single point with Bader charges, with its SCF unconverged (36 atoms, 100 k-points, spin-polarised): 14 min on 16 vCPUs (Intel Xeon).", "Our DFT code, r²SCAN single point with Bader charges (36 atoms, 100 k-points, spin-polarised): 35 min on 32 vCPUs (Intel Xeon).", "Together these used 22 vCPU-hours."]}}